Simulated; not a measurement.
{"formula": "CsNaWS4", "space_group": "P2_1/m", "property": "orbital make-up of the electronic states", "method": {"name": "r²SCAN+rVV10, with Löwdin's projections of the states", "program": "our DFT code", "known_error": "In our tests on 61 crystals, our DFT code and VASP agreed within 0.05 eV on a centre and 1 point on a share nine times in ten, but another choice of orbitals often changes a share by 10 to 60% of itself, and typically moves a centre by 0.1 eV, or by 0.3 for an early metal's d and 0.7 for a metal's p."}, "notes": ["Our DFT code projects the states on free atoms' orbitals, made orthogonal by Löwdin's method, and our own script averages over energy, so counts and shares are approximate.", "A shell's centre is the mean energy of the middle 80% of its filled states, over all its element's atoms, and its marks are the means around their 10% and 90% points. Its count includes its share of the bonds, so a formally empty shell has one too.", "Energies are from the valence-band top, and states are counted down to −17 eV. A shell may have gaps between its marks, so its centre is a mean and needn't be a level. Weight in a distant band can pull a mark far out, and the centre too.", "The shares of the highest filled and the lowest empty state are means over any states that are degenerate with them. Those within 0.3 eV can differ, since a flatter band nearby can outweigh that state.", "The rest of the states lies in shells that aren't named, such as most elements' outer s, or in no orbital, as between the atoms. Most metals' empty p shells aren't projected on, so their neighbours' counts and shares take in part of that weight.", "The empty d shell of Cs isn't projected on, so the other atoms' shares take in part of that weight.", "These states are calculated without spin–orbit coupling, which would split Cs 5p and W 5d.", "The remaining notes are on the crystal's structure and ground state.", "The gap in r²SCAN+rVV10 is typically 20 to 30% too narrow, by our tests."], "structure": {"cell": {"a": 6.347, "b": 6.993, "c": 9.66, "beta": 110.32}, "sites": [["Cs", "2e", 0.1983, 0.25, 0.4181], ["Na", "2e", 0.2833, 0.25, 0.966], ["W", "2e", 0.6895, 0.25, 0.817], ["S", "2e", 0.8936, 0.25, 0.6736], ["S", "2e", 0.8978, 0.25, 0.05], ["S", "4f", 0.5304, 0.4981, 0.2283]], "relaxed_in": "r²SCAN+rVV10", "starting_structure": "a calculated one from the Alexandria database"}, "values": {"filled_shells": {"Cs 5p": {"electrons_per_atom": 6.0, "centre_eV": -7.37, "lower_mark_eV": -7.5, "upper_mark_eV": -7.1}, "W 5d": {"electrons_per_atom": 4.6, "centre_eV": null, "lower_mark_eV": null, "upper_mark_eV": -2.4}, "S 3p": {"electrons_per_atom": 4.6, "centre_eV": -1.83, "lower_mark_eV": -3.3, "upper_mark_eV": -0.3}}, "shares_within_0.3_eV_of_the_valence_band_top_percent": {"S 3p": 98, "W 5d": 1, "the rest": 2}, "shares_within_0.3_eV_of_the_conduction_band_bottom_percent": {"W 5d": 56, "S 3p": 32, "the rest": 12}, "shares_of_the_highest_filled_state_percent": {"S 3p": 99, "the rest": 1}, "shares_of_the_lowest_empty_state_percent": {"W 5d": 58, "S 3p": 29, "the rest": 14}}, "ground_state": {"method": "r²SCAN+rVV10", "program": "our DFT code", "energy_above_hull_meV_per_atom": 4, "magnetic_order": "none"}, "notes_on_the_results": {"notes": ["Part of W 5d lies far down, among the s bands, which pull its lower mark down to −8.3 eV, and can pull its centre too, which comes out at −3.13 eV, so neither is given as a value.", "The highest energy at which Cs 5p holds most of the states is −7.24 eV, and the next band begins 3.55 eV above that."]}, "run_times": {"this_property": ["Our DFT code, r²SCAN+rVV10 single point with density of states (14 atoms, 48 k-points, 432-point k-mesh for the density of states): 41 s on 16 vCPUs (Intel Xeon)."]}}